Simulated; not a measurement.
{"formula": "HgIn2Te2", "space_group": "P2_1/m", "property": "electric field gradients and quadrupole couplings", "method": {"name": "r²SCAN+rVV10", "program": "dft", "known_error": "These runs use's own PAW data, which differ from the ground state's."}, "notes": ["The gradients are for atoms at rest. Vzz is the tensor's principal value of largest size. A coupling is the size of eQVzz/h, for the isotope's tabulated quadrupole moment Q (Stone, IAEA, INDC(NDS)-0833, 2021). A site's number counts its element's sites in the structure's order.", "Spin–orbit coupling is left out, which can move the gradients at and beside Hg, In and Te. In our tests it moved some heavy elements' by next to nothing, and Bi's in Bi₂Se₃ by over half.", "We haven't compared a gradient at Hg with measurement, so the known error doesn't cover it."], "structure": {"cell": {"a": 6.159, "b": 4.251, "c": 11.544, "beta": 94.18}, "sites": [["Hg", "2e", 0.2003, 0.25, 0.0392], ["In", "2e", 0.738, 0.25, 0.3929], ["In", "2e", 0.7892, 0.25, 0.7873], ["Te", "2e", 0.2378, 0.25, 0.4047], ["Te", "2e", 0.2904, 0.25, 0.788]], "relaxed_in": "r²SCAN+rVV10", "starting_structure": "a calculated one from the Alexandria database"}, "values": {"sites": {"Hg": {"Vzz_1e21_V_per_m2": 22.7, "asymmetry": 0.46, "Vzz_axis": "at 83° to its shortest bond (to In)", "isotope": "201Hg", "quadrupole_coupling_size_MHz": 213, "highest_NQR_line_MHz": 110}, "In1": {"Vzz_1e21_V_per_m2": 2.03, "asymmetry": 0.16, "isotope": "115In", "quadrupole_coupling_size_MHz": 38.0, "highest_NQR_line_MHz": 6.31}, "In2": {"Vzz_1e21_V_per_m2": -2.77, "asymmetry": 0.32, "isotope": "115In", "quadrupole_coupling_size_MHz": 51.7, "highest_NQR_line_MHz": 8.55}, "Te1": {"Vzz_1e21_V_per_m2": -5.7, "asymmetry": 0.14}, "Te2": {"Vzz_1e21_V_per_m2": -13.8, "asymmetry": 0.69}}}, "ground_state": {"method": "r²SCAN+rVV10", "program": "dft", "energy_above_hull_meV_per_atom": 86, "magnetic_order": "none"}, "notes_on_the_results": {"notes": ["At In1, In2, Te1 and Te2, a coarser mesh of k-points may change the gradient by up to a quarter, or by 0.04 × 10²¹ V/m² where it is small."]}, "run_times": {"this_property": ["r²SCAN+rVV10 single point with electric field gradients (10 atoms, 1,344 k-points): 2.0 min on 16 vCPUs (Intel Xeon).", "r²SCAN+rVV10 single point with electric field gradients on a coarser k-mesh as a check (10 atoms, 640 k-points): 76 s on 4 vCPUs (Intel Xeon).", "Together these used 37 vCPU-minutes."]}}